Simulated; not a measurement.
{"formula": "YMgFe", "space_group": "Cmcm", "property": "magnetic ordering temperature, exchange couplings and magnons", "method": {"name": "r²SCAN linear response, with a classical Monte Carlo", "program": "The DFT code and UppASD 6.0.2"}, "notes": ["These values belong to the calculated collinear order, which may well not be the real one, and another order would have others.", "The spins are turned slightly, with all the electrons free to relax, and the energy is mapped on E = −Σ J e·e over pairs of unit vectors, so a positive J favours parallel spins.", "The Curie–Weiss temperature is much rougher than an ordering temperature, and can have the wrong sign where couplings compete.", "A coupling's neighbours are the number of such pairs that an atom of its first site has, on average.", "The remaining notes are on the crystal's structure and ground state.", "r²SCAN puts the magnetic metals Cr, Fe and Co too low in energy beside many of their compounds, so one that has been made can seem unstable, most of all where that element is among its competing phases.", "r²SCAN can give a metal moments that are too large, or that the real one lacks, and can choose the wrong order."], "caution": "Some of these results are doubtful; see the notes after them.", "values": {"neel_temperature_K": 938, "mean_field_temperature_K": 1570, "curie_weiss_temperature_K": 1380, "model_keeps_the_order": true, "magnon_bandwidth_meV": 883, "fastest_magnon_speed_km_per_s": 40, "slowest_magnon_speed_km_per_s": 28, "mean_spins_with_what_they_induce_μB": {"Fe": 1.86}, "chief_couplings": [{"pair": "Fe–Fe", "distance_Å": 2.41, "neighbours": 2, "spins": "parallel", "J_meV": 139.4}, {"pair": "Fe–Fe", "distance_Å": 3.76, "neighbours": 2, "spins": "parallel", "J_meV": 50.0}, {"pair": "Fe–Fe", "distance_Å": 4.03, "neighbours": 2, "spins": "parallel", "J_meV": -3.4}, {"pair": "Fe–Fe", "distance_Å": 4.46, "neighbours": 4, "spins": "parallel", "J_meV": -4.8}, {"pair": "Fe–Fe", "distance_Å": 6.19, "neighbours": 2, "spins": "parallel", "J_meV": 7.8}, {"pair": "Fe–Fe", "distance_Å": 8.07, "neighbours": 4, "spins": "opposed", "J_meV": -4.2}, {"pair": "Fe–Fe", "distance_Å": 8.07, "neighbours": 2, "spins": "parallel", "J_meV": 0.8}]}, "structure": {"cell": {"a": 3.756, "b": 17.789, "c": 4.033}, "sites": [["Y", "4c", 0, 0.0915, 0.25], ["Mg", "4c", 0, 0.296, 0.25], ["Fe", "4c", 0, 0.4631, 0.25]], "relaxed_in": "r²SCAN", "starting_structure": "a calculated one from the Alexandria database"}, "ground_state": {"method": "r²SCAN", "program": "dft", "energy_above_hull_meV_per_atom": 114, "magnetic_order": "antiferromagnetic"}, "notes_on_the_results": {"notes": ["In this calculation it is a metal. The moment on Y (0.45 μB) counts as induced, and not as a spin. Induced moments are by Hirshfeld's partitioning.", "All of one atom's couplings add up to: Fe +407 meV. In such a sum each counts as positive where it favours this order. The model fades them out between 12 and 24 Å, and each sum is of the faded ones, though the chief couplings are given whole. In the model, parallel spins lie 26 meV per spin above this order, with the structure held.", "In the model this order is stable against every small turn, so no spiral, canting or other order lies lower.", "The magnons are from linear spin-wave theory without anisotropy. The higher magnons would be broadened by the electrons' spin flips.", "The response is on a k-mesh of 360 points, with a smearing of 0.1 eV.", "A metal's distant couplings converge slowly. In our test on 142 metals of up to 16 atoms, by the force theorem, a k-mesh 1.5 times as fine, with the couplings faded out by 36 Å, changed the mean-field temperature by a median 1%. It changed those stiffnesses and magnon speeds that we would give as values by a median 3%, and one in ten by over 14%, and it reversed the order's stability against small turns in 9 of the metals."]}, "run_times": {"this_property": ["r²SCAN single point (12 atoms, 60 k-points, spin-polarised, light settings): 16 s on 4 vCPUs (AMD EPYC).", "r²SCAN single point with exchange couplings (12 atoms, 360 k-points, spin-polarised): 11 min on 16 vCPUs (Intel Xeon).", "UppASD, classical Heisenberg Monte Carlo temperature scan with the model's ground state and spin waves (4 spins and 1,728 couplings per cell, supercells of some thousands of spins): 11 min on 2 vCPUs (AMD EPYC).", "Together these used 3.4 vCPU-hours."]}}